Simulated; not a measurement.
{"formula": "K(IF5)2(HF2)", "space_group": "I4/mcm", "property": "band gap", "method": {"name": "HSE06, without phonons or spin–orbit coupling, but for the values that name the coupling", "program": "dft"}, "notes": ["The change that spin–orbit coupling makes to the gap is from HSE06 made self-consistent with it.", "Coordinates of k are in the reciprocal axes of the conventional cell."], "structure": {"cell": {"a": 9.812, "c": 10.586}, "sites": [["K", "4a", 0, 0, 0.25], ["H", "4b", 0, 0.5, 0.25], ["I", "8h", 0.157, 0.657, 0], ["F", "8g", 0, 0.5, 0.1422], ["F", "8h", 0.2907, 0.7907, 0], ["F", "32m", 0.0834, 0.2215, 0.3749]], "relaxed_in": "r²SCAN", "starting_structure": "a measured one from the Crystallography Open Database"}, "values": {"band_gap_eV": 6.44, "gap_type": "direct", "valence_top_at": "zone-boundary point k = (0, 0, 1)", "conduction_bottom_at": "zone-boundary point k = (0, 0, 1)", "least_direct_gap_eV": 6.44, "band_gap_with_spin_orbit_eV": 6.24, "least_direct_gap_with_spin_orbit_eV": 6.24}, "ground_state": {"method": "r²SCAN", "program": "dft", "energy_above_hull_meV_per_atom": 0, "band_gap_eV": 5.36, "band_gap_with_spin_orbit_eV": 5.17, "magnetic_order": "none"}, "notes_on_the_results": {"on_the_method": {"known_error": "In our tests on 19 halides to which it gave over 6 eV, HSE06 was 2 eV narrower than the measured gap on average."}}, "run_times": {"this_property": ["HSE06 single point with band energies (32 atoms, 16 k-points, bands at 2 k-points): 50 s on 16 vCPUs (AMD EPYC).", "HSE06 single point (32 atoms, 2×2×2 k-mesh): 18 s on 16 vCPUs (AMD EPYC).", "HSE06+SOC single point (32 atoms, 2×2×2 k-mesh): 49 s on 32 vCPUs (AMD EPYC).", "Together these used 44 vCPU-minutes."]}}